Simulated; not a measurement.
{"material": "amorphous SiO₂/largely crystalline HfO₂ with an oxide layer of 50% Be and 50% Ti", "family": "dipole layers between amorphous silica and largely crystalline hafnia", "design": {"dopant": "Ti", "codopant": "Be", "share": 50}, "added_cations_1e14_per_cm2": {"Be": 3.63, "Ti": 3.63}, "method": "Learned potentials made this structure. NEP89 quenched the two films, and PET-MAD relaxed them, and then, with every mass set to 25 u, melted the middle of the stack at 5000 K, held it at 3200 K for 4.5 ps, cooled it to 1400 K in 9 ps and then to 100 K, and relaxed it. r²SCAN at 500 eV (PAW, Γ point, dipole correction) then relaxed it for up to 12 steps, towards 0.12 eV/Å. Atoms tagged 0 stayed where the potentials put them, and those tagged 2 moved as one body. The undoped stacks' and crystalline oxides' values were calculated beforehand in the DFT code, with the same PAW files. A threshold shift is the vacuum step of a blank, which is the same stack with a layer of HfO₂, less this stack's.", "check_against_measurements": "This method missed its check: for six elements, differences between mean shifts were 0.32 V off, where 0.25 was allowed and predicting no change gives 0.44. That supports a large change's direction, and not its size. The other quantities are unchecked. No measured shift was compared for Be. Measured with Ti alone, in other stacks: about +0.25 V for 1 nm of its oxide (Maeng et al., Applied Physics Letters 96, 082905, 2010).", "limits": "There is no silicon channel, gate metal or fixed charge, and the layer was put at the interface by hand. The potentials have no explicit long-range electrostatics. PET-MAD's energies favour large dipoles more than r²SCAN's do, so it probably exaggerates differences between layers. The slab's free faces can set its gap. The melt's height is fixed by an assumed volume for each oxide, which the added thickness mostly repeats.", "note": "This is one small glass. Its step scatters from glass to glass by 0.6 to 1.2 V, depending on the layer, so only the mean of many is a prediction. A state's shares are as the DFT code divides it among the atoms, and another division would give other shares.", "zero_of_the_shifts": "The blank only adds HfO₂ to HfO₂, which should shift nothing, yet its vacuum step lies 0.26 ± 0.05 V from that of the stack with no layer, for an unknown cause. So the zero of these shifts is unsure by about that much, and those from the blank were mostly more negative than the measured ones.", "threshold_shift_of_all_cells_V": {"mean": 0.081, "standard_error": 0.068, "cells": 128, "mean_from_the_stack_with_no_layer": 0.345}, "r2SCAN": {"vacuum_step_hafnia_less_silica_eV": -1.625, "slab_gap_eV": 3.721, "highest_filled_state_shares": {"O": 0.94, "Si": 0.01, "Hf": 0.01, "Be": 0.02, "Ti": 0.02}, "lowest_empty_state_shares": {"O": 0.2, "Si": 0.0, "Hf": 0.05, "Be": 0.0, "Ti": 0.75}, "threshold_shift_V": -0.237, "largest_force_left_eV_per_angstrom": 0.09, "dopants": {"Be": {"effective_coordination_number": 3.14, "oxygen_bond_angstrom": 1.565, "share_of_its_oxygens_on_Si": 0.25, "share_of_its_oxygens_on_Hf": 0.58}, "Ti": {"effective_coordination_number": 4.48, "oxygen_bond_angstrom": 1.883, "share_of_its_oxygens_on_Si": 0.33, "share_of_its_oxygens_on_Hf": 0.56}}, "Si_O_Si_bridges": 45, "oxygens_on_one_Si": 7, "O_O_bonds": 0}, "structure_from_the_learned_potentials": {"cell_angstrom": [10.5, 10.5, 28.0], "elements": "O O O O Si O Si O O O O O Si O O Si Si Si O Si Si O O O Si O Si O O Si O O O Si O O O O O Si Si O O Si O O O O O Si Si O O O O O O Si Si O Si O O O Si Si O O Si O O Si O Hf Hf O O O O O O O O O O O O Hf O O Hf Hf O O O Hf Hf O O Hf O Hf Hf O Hf Hf Hf Hf O O Hf O Hf O O O O O O O O O O Hf O O O O Hf Hf Hf Hf O O O O Hf O Hf O O Hf O O Be O O O O O O O O Ti Be O Be Be Ti Ti O Ti O O", "tags": "01001111001000010100011011110001001000001110110010001011111100011010110121211222221112211222122211121112112111222212111121112122211212222221211111111111111111111111", "positions_angstrom": [[7.958, 3.794, 7.56], [5.97, 8.429, 9.964], [5.118, 6.359, 5.26], [9.864, 5.05, 6.009], [2.918, 9.639, 9.474], [1.006, 2.86, 9.825], [3.488, 4.411, 10.952], [7.296, 9.54, 11.774], [9.252, 0.925, 7.712], [0.346, 1.408, 5.579], [5.06, 4.175, 11.509], [6.62, 9.999, 7.574], [1.799, 3.466, 8.523], [5.679, 4.941, 7.349], [5.818, 0.955, 5.401], [0.167, 7.811, 11.951], [1.825, 1.175, 6.256], [6.99, 8.022, 11.158], [1.164, 7.209, 6.467], [4.845, 2.131, 5.952], [5.746, 4.946, 5.716], [6.612, 3.507, 9.641], [9.947, 0.69, 15.622], [1.703, 10.051, 6.262], [1.895, 1.822, 10.732], [4.029, 7.871, 12.859], [8.764, 4.278, 13.487], [7.642, 4.08, 12.22], [5.318, 7.782, 7.59], [0.31, 5.913, 7.041], [3.46, 8.271, 5.915], [3.278, 2.443, 11.294], [8.858, 8.914, 8.741], [5.643, 9.071, 8.523], [2.919, 8.685, 10.755], [2.117, 8.838, 8.34], [7.311, 4.863, 5.252], [4.976, 3.59, 5.2], [1.847, 2.175, 7.544], [2.095, 8.552, 6.742], [9.338, 7.49, 9.337], [0.288, 9.385, 12.342], [7.711, 0.663, 9.796], [9.296, 1.217, 6.082], [8.576, 2.852, 14.319], [3.146, 4.034, 9.341], [4.357, 10.012, 8.841], [9.771, 6.56, 8.066], [8.078, 7.11, 10.304], [6.4, 3.652, 8.033], [5.002, 7.804, 5.99], [8.697, 2.614, 5.506], [0.103, 7.633, 10.331], [8.28, 0.032, 5.533], [10.191, 0.126, 10.094], [8.934, 0.905, 12.219], [3.488, 6.075, 10.84], [8.995, 0.015, 9.008], [7.56, 0.593, 11.409], [1.565, 7.026, 12.348], [6.719, 10.214, 5.937], [3.318, 1.574, 5.678], [5.481, 2.404, 7.462], [1.001, 1.372, 12.008], [10.346, 0.291, 11.709], [8.514, 4.124, 6.064], [2.274, 0.546, 9.837], [6.064, 8.851, 5.312], [6.48, 3.455, 11.247], [6.63, 7.227, 12.53], [1.253, 4.799, 7.774], [3.056, 7.38, 11.678], [6.16, 2.402, 20.976], [8.687, 9.161, 18.617], [7.624, 2.399, 22.369], [6.449, 7.383, 15.22], [4.581, 2.312, 17.184], [0.906, 5.902, 20.98], [0.907, 9.406, 20.976], [0.909, 2.405, 20.986], [8.882, 9.415, 20.779], [3.671, 7.656, 22.735], [7.037, 9.753, 17.7], [7.011, 2.005, 17.979], [8.7, 8.743, 14.722], [6.477, 4.147, 22.798], [3.634, 9.416, 20.78], [0.729, 0.544, 17.325], [4.771, 4.067, 19.182], [3.669, 4.154, 22.746], [5.047, 7.65, 21.27], [7.629, 5.899, 22.368], [4.027, 7.594, 15.782], [1.232, 7.655, 22.788], [8.885, 2.403, 20.787], [5.041, 0.652, 21.268], [5.937, 3.893, 17.44], [1.3, 4.147, 15.169], [4.722, 0.652, 19.149], [10.291, 0.655, 21.271], [6.233, 3.864, 15.51], [5.804, 7.872, 17.109], [3.313, 9.414, 18.653], [6.482, 7.65, 22.794], [3.594, 5.885, 18.659], [6.224, 2.369, 14.314], [7.629, 9.404, 22.365], [3.266, 2.304, 18.708], [9.727, 0.651, 18.841], [2.109, 0.567, 18.986], [2.379, 5.902, 22.365], [6.156, 9.401, 20.98], [2.378, 2.403, 22.374], [8.917, 4.154, 22.742], [2.307, 4.152, 18.79], [1.225, 0.652, 22.798], [9.723, 2.868, 16.866], [9.401, 7.206, 12.674], [2.279, 7.589, 18.645], [10.258, 5.909, 17.17], [8.916, 0.651, 22.744], [10.031, 7.666, 19.182], [5.229, 5.844, 17.402], [8.949, 5.928, 18.671], [6.474, 0.652, 22.794], [1.908, 9.485, 16.977], [3.667, 0.655, 22.742], [1.228, 4.156, 22.8], [10.294, 7.655, 21.266], [8.766, 2.609, 18.621], [1.027, 7.558, 16.978], [10.293, 4.152, 21.274], [7.631, 7.368, 18.152], [8.884, 5.905, 20.782], [8.921, 7.656, 22.736], [3.636, 5.9, 20.782], [2.378, 9.407, 22.364], [3.634, 2.407, 20.788], [5.041, 4.148, 21.274], [4.634, 9.622, 17.124], [6.158, 5.898, 20.983], [0.998, 4.165, 17.198], [4.789, 7.752, 19.069], [6.268, 0.878, 15.551], [3.405, 2.936, 12.803], [1.401, 6.909, 15.09], [3.603, 5.637, 14.359], [10.124, 4.136, 19.134], [2.57, 4.3, 12.43], [10.3, 4.601, 13.055], [8.294, 5.528, 14.404], [7.654, 4.403, 18.413], [2.437, 5.767, 16.954], [4.808, 6.979, 14.235], [9.419, 2.156, 15.462], [6.534, 1.837, 11.837], [2.919, 6.421, 15.568], [9.407, 9.725, 15.578], [5.75, 0.667, 17.3], [1.427, 5.205, 13.791], [9.916, 9.092, 17.001], [8.022, 7.298, 13.948], [1.777, 2.242, 17.158], [4.412, 2.454, 13.77]]}, "structure_after_r2SCAN": {"cell_angstrom": [10.5, 10.5, 28.0], "elements": "O O O O Si O Si O O O O O Si O O Si Si Si O Si Si O O O Si O Si O O Si O O O Si O O O O O Si Si O O Si O O O O O Si Si O O O O O O Si Si O Si O O O Si Si O O Si O O Si O Hf Hf O O O O O O O O O O O O Hf O O Hf Hf O O O Hf Hf O O Hf O Hf Hf O Hf Hf Hf Hf O O Hf O Hf O O O O O O O O O O Hf O O O O Hf Hf Hf Hf O O O O Hf O Hf O O Hf O O Be O O O O O O O O Ti Be O Be Be Ti Ti O Ti O O", "tags": "01001111001000010100011011110001001000001110110010001011111100011010110121211222221112211222122211121112112111222212111121112122211212222221211111111111111111111111", "positions_angstrom": [[7.958, 3.794, 7.56], [5.954, 8.412, 9.952], [5.118, 6.359, 5.26], [9.864, 5.05, 6.009], [2.925, 9.615, 9.476], [1.004, 2.85, 9.818], [3.469, 4.358, 10.918], [7.313, 9.481, 11.738], [9.252, 0.925, 7.712], [0.346, 1.408, 5.579], [5.023, 4.107, 11.511], [6.62, 9.999, 7.574], [1.799, 3.466, 8.523], [5.679, 4.941, 7.349], [5.818, 0.955, 5.401], [0.143, 7.768, 11.948], [1.825, 1.175, 6.256], [6.99, 7.978, 11.107], [1.164, 7.209, 6.467], [4.845, 2.131, 5.952], [5.746, 4.946, 5.716], [6.586, 3.466, 9.628], [9.816, 0.483, 15.463], [1.703, 10.051, 6.262], [1.874, 1.776, 10.698], [4.004, 7.772, 12.854], [8.694, 4.138, 13.416], [7.597, 4.017, 12.15], [5.318, 7.782, 7.59], [0.31, 5.913, 7.041], [3.46, 8.271, 5.915], [3.289, 2.354, 11.217], [8.858, 8.914, 8.741], [5.643, 9.071, 8.523], [2.941, 8.647, 10.747], [2.117, 8.838, 8.34], [7.311, 4.863, 5.252], [4.976, 3.59, 5.2], [1.847, 2.175, 7.544], [2.095, 8.552, 6.742], [9.333, 7.485, 9.322], [0.256, 9.341, 12.355], [7.702, 0.651, 9.786], [9.296, 1.217, 6.082], [8.49, 2.702, 14.208], [3.159, 4.012, 9.306], [4.357, 10.012, 8.841], [9.771, 6.56, 8.066], [8.065, 7.07, 10.25], [6.4, 3.652, 8.033], [5.002, 7.804, 5.99], [8.697, 2.614, 5.506], [0.082, 7.639, 10.326], [8.28, 0.032, 5.533], [10.181, 0.108, 10.097], [8.919, 0.862, 12.208], [3.486, 6.021, 10.828], [8.993, 0.012, 9.003], [7.556, 0.54, 11.391], [1.54, 6.972, 12.298], [6.719, 10.214, 5.937], [3.318, 1.574, 5.678], [5.481, 2.404, 7.462], [0.999, 1.333, 11.994], [10.337, 0.252, 11.71], [8.514, 4.124, 6.064], [2.222, 0.496, 9.806], [6.064, 8.851, 5.312], [6.433, 3.389, 11.219], [6.61, 7.133, 12.431], [1.253, 4.799, 7.774], [3.034, 7.324, 11.652], [5.971, 2.137, 20.804], [8.543, 8.911, 18.45], [7.435, 2.134, 22.197], [6.318, 7.12, 15.138], [4.436, 2.054, 17.008], [0.717, 5.637, 20.807], [0.718, 9.142, 20.804], [0.72, 2.14, 20.814], [8.693, 9.15, 20.606], [3.482, 7.391, 22.563], [6.896, 9.494, 17.541], [6.862, 1.743, 17.833], [8.434, 8.658, 14.59], [6.288, 3.883, 22.626], [3.445, 9.151, 20.607], [0.597, 0.297, 17.167], [4.598, 3.787, 19.012], [3.48, 3.889, 22.574], [4.858, 7.385, 21.097], [7.44, 5.634, 22.196], [3.86, 7.351, 15.734], [1.043, 7.39, 22.616], [8.696, 2.138, 20.614], [4.852, 0.387, 21.096], [5.793, 3.638, 17.282], [1.165, 3.922, 15.011], [4.557, 0.396, 18.98], [10.102, 0.39, 21.099], [6.153, 3.653, 15.371], [5.682, 7.632, 17.012], [3.163, 9.169, 18.477], [6.293, 7.385, 22.622], [3.441, 5.618, 18.488], [6.099, 2.163, 14.17], [7.44, 9.139, 22.193], [3.117, 2.055, 18.529], [9.578, 0.392, 18.682], [1.944, 0.317, 18.821], [2.19, 5.637, 22.193], [5.967, 9.136, 20.807], [2.188, 2.138, 22.201], [8.728, 3.889, 22.57], [2.144, 3.894, 18.627], [1.036, 0.387, 22.625], [9.587, 2.632, 16.721], [9.394, 7.119, 12.664], [2.128, 7.336, 18.5], [10.105, 5.652, 17.008], [8.727, 0.387, 22.571], [9.888, 7.409, 18.997], [5.092, 5.58, 17.274], [8.793, 5.663, 18.502], [6.285, 0.387, 22.622], [1.764, 9.23, 16.826], [3.478, 0.39, 22.57], [1.039, 3.891, 22.628], [10.105, 7.39, 21.094], [8.61, 2.352, 18.46], [0.866, 7.313, 16.866], [10.104, 3.887, 21.102], [7.481, 7.119, 18.027], [8.695, 5.64, 20.61], [8.732, 7.391, 22.563], [3.447, 5.635, 20.61], [2.189, 9.142, 22.191], [3.445, 2.142, 20.615], [4.852, 3.884, 21.101], [4.503, 9.391, 16.96], [5.969, 5.633, 20.811], [0.845, 3.913, 17.035], [4.626, 7.505, 18.907], [6.161, 0.653, 15.38], [3.324, 2.824, 12.724], [1.254, 6.675, 14.964], [3.466, 5.442, 14.254], [9.964, 3.884, 18.976], [2.478, 4.186, 12.316], [10.205, 4.463, 12.908], [8.255, 5.384, 14.35], [7.504, 4.141, 18.249], [2.272, 5.518, 16.812], [4.678, 6.78, 14.206], [9.303, 1.951, 15.315], [6.493, 1.759, 11.829], [2.77, 6.193, 15.46], [9.239, 9.548, 15.446], [5.611, 0.422, 17.114], [1.302, 5.045, 13.677], [9.764, 8.855, 16.822], [7.924, 7.14, 13.847], [1.638, 1.991, 16.983], [4.272, 2.282, 13.714]]}, "run_times": ["melt and quench of 2 cells with the learned potential PET-MAD, 64 runs (164 atoms): 2,217 to 6,527 s each on 4 vCPUs (AMD EPYC, Intel Xeon).", "r²SCAN relaxation, 128 runs (164 atoms): 104 to 839 s each on 16 vCPUs (AMD EPYC, Intel Xeon).", "HSE06 single point, 4 runs (164 atoms): 380 to 562 s each on 16 vCPUs (AMD EPYC)."]}